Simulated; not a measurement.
{"formula": "NaScSeS", "space_group": "R3m", "property": "effective masses", "method": {"name": "r²SCAN without spin–orbit coupling or phonons, as the bare bands' conductivity masses, averaged over each edge's carriers at 300 K", "program": "The DFT code and BoltzTraP2 26.3.1", "known_error": "In our tests against HSE06 with spin–orbit coupling, r²SCAN's mean masses were 8% off for the electrons of 12 semiconductors and 13% off for the holes of nine, which were mostly too light."}, "notes": ["A carrier's mass is the harmonic mean over directions.", "The distance to the next band is the least at one k-point, among the states within 0.1 eV of the edge.", "Spin–orbit coupling splits a degenerate valence top, and can make the holes' density-of-states mass lighter.", "Coordinates of k are in the reciprocal axes of the conventional cell.", "The remaining notes are on the crystal's structure and ground state.", "The gap in r²SCAN is typically 20 to 30% too narrow, by our tests."], "structure": {"cell": {"a": 3.842, "c": 20.189}, "sites": [["Na", "3a", 0, 0, 0], ["Sc", "3a", 0, 0, 0.493], ["Se", "3a", 0, 0, 0.2365], ["S", "3a", 0, 0, 0.7576]], "relaxed_in": "r²SCAN", "starting_structure": "a calculated one from the Open Quantum Materials Database"}, "values": {"electron_mass_mₑ": 0.75, "electron_masses_by_direction_mₑ": {"in the ab plane": 0.63, "along c": 1.1}, "electron_density_of_states_mass_mₑ": 2.0, "effective_density_of_conduction_states_at_300_K_per_cm3": 7.2e+19, "conduction_bottom_at": "zone-boundary point k = (0, 0.5, 1)", "distance_to_the_next_conduction_band_eV": 1.47, "hole_mass_mₑ": 0.68, "hole_masses_by_direction_mₑ": {"in the ab plane": 0.47, "along c": 5.6}, "hole_density_of_states_mass_mₑ": 1.6, "effective_density_of_valence_states_at_300_K_per_cm3": 4.9e+19, "valence_top_at": "Γ", "distance_to_the_next_valence_band_eV": 0.0}, "ground_state": {"method": "r²SCAN", "program": "dft", "energy_above_hull_meV_per_atom": 7, "magnetic_order": "none"}, "notes_on_the_results": {"notes": ["Two bands meet at the valence top, to within 5 meV."]}, "run_times": {"this_property": ["r²SCAN single point with band energies, 6 runs (4 atoms, 108 k-points): from 9 s (bands at 66 k-points) to 16 s (bands at 320 k-points) on 4 vCPUs (Intel Xeon), summing to 80 s.", "BoltzTraP2, band interpolation and Boltzmann transport (4 atoms, 3 bands, 807 irreducible k-points): 32 s on 4 vCPUs (AMD EPYC).", "Together these used 7.5 vCPU-minutes."]}}